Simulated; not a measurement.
{"formula": "VBeH", "space_group": "Cmcm", "property": "orbital make-up of the electronic states", "method": {"name": "r²SCAN, with Löwdin's projections of the states", "program": "our DFT code", "known_error": "In our tests on 61 crystals, our DFT code and VASP agreed within 0.05 eV on a centre and 1 point on a share nine times in ten, but another choice of orbitals often changes a share by 10 to 60% of itself, and typically moves a centre by 0.1 eV, or by 0.3 for an early metal's d and 0.7 for a metal's p."}, "notes": ["Our DFT code projects the states on free atoms' orbitals, made orthogonal by Löwdin's method, and our own script averages over energy, so counts and shares are approximate.", "A shell's centre is the mean energy of the middle 80% of its filled states, over all its element's atoms, and its marks are the means around their 10% and 90% points. Its count includes its share of the bonds, so a formally empty shell has one too.", "Energies are from the Fermi level, and states are counted down to −12 eV, or −17 for V 3d. A shell may have gaps between its marks, so its centre is a mean and needn't be a level. Weight in a distant band can pull a mark far out, and the centre too.", "Densities of states are of both spins, and are converged to about 5%, except beside narrow peaks and in dips. Those at the Fermi level are averaged over about 0.1 eV, so beside a steep edge they take in its tail.", "The rest of the states lies in shells that aren't named, such as most elements' outer s, or in no orbital, as between the atoms. Most metals' empty p shells aren't projected on, so their neighbours' counts and shares take in part of that weight."], "structure": {"cell": {"a": 3.127, "b": 8.788, "c": 3.314}, "sites": [["V", "4c", 0, 0.1509, 0.25], ["Be", "4c", 0, 0.4344, 0.25], ["H", "4c", 0, 0.7619, 0.25]], "relaxed_in": "r²SCAN", "starting_structure": "a calculated one from the Alexandria database"}, "values": {"filled_shells": {"V 3d": {"electrons_per_atom": 4.0, "centre_eV": -2.2, "lower_mark_eV": -5.9, "upper_mark_eV": -0.6}, "H 1s": {"electrons_per_atom": 1.0, "centre_eV": -7.35, "lower_mark_eV": -9.7, "upper_mark_eV": -4.8}}, "states_at_the_fermi_level_per_eV_per_atom": 0.11, "mean_states_per_eV_per_atom_in_ranges_from_the_fermi_level": {"−1.5 to 0 eV": 0.41, "−0.3 to 0 eV": 0.14, "0 to 0.3 eV": 0.17, "0 to 1.5 eV": 0.51}, "shares_at_the_fermi_level_percent": {"V 3d": 89, "the rest": 11}, "states_at_the_fermi_level_per_eV_per_atom_of_its_element": {"V 3d": 0.3, "H 1s": 0.001}}, "ground_state": {"method": "r²SCAN", "program": "our DFT code", "energy_above_hull_meV_per_atom": 17, "magnetic_order": "none"}, "notes_on_the_results": {"notes": ["Within 1.5 eV of the Fermi level the density of states, per eV and atom and averaged over about 0.1 eV, is highest (1.22) at the upper end of that range. Within 1.5 eV of the Fermi level it is lowest (0.11) at −0.05 eV."]}, "run_times": {"this_property": ["Our DFT code, r²SCAN single point with density of states (6 atoms, 1,584 k-points, 9,680-point k-mesh for the density of states): 10 s on 16 vCPUs (Intel Xeon)."]}}